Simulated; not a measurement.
{"formula": "Hf2Ru5B2Sb", "space_group": "P4/mbm", "property": "electric field gradients and quadrupole couplings", "method": {"name": "r²SCAN", "program": "dft", "known_error": "In our tests on 74 crystals, 83 quadrupole couplings of various elements lay typically 10% from the measured ones, and within 25% four times in five, though small ones can be far off."}, "notes": ["The gradients are for atoms at rest. Vzz is the tensor's principal value of largest size. A coupling is the size of eQVzz/h, for the isotope's tabulated quadrupole moment Q (Stone, IAEA, INDC(NDS)-0833, 2021). A site's number counts its element's sites in the structure's order.", "Spin–orbit coupling is left out, which can move the gradients at and beside Hf and Sb. In our tests it moved some heavy elements' by next to nothing, and Bi's in Bi₂Se₃ by over half."], "caution": "Some of these results are doubtful; see the notes after them.", "structure": {"cell": {"a": 9.437, "c": 3.088}, "sites": [["Hf", "4g", 0.1751, 0.6751, 0], ["Ru", "2c", 0, 0.5, 0.5], ["Ru", "8j", 0.0707, 0.2196, 0.5], ["B", "4g", 0.379, 0.879, 0], ["Sb", "2a", 0, 0, 0]], "relaxed_in": "r²SCAN", "starting_structure": "a guess, made by putting other elements into another crystal's structure, and relaxing or resizing it with learned potentials"}, "values": {"sites": {"Hf": {"Vzz_1e21_V_per_m2": 9.92, "asymmetry": 0.56, "isotope": "177Hf", "quadrupole_coupling_size_MHz": 809, "highest_NQR_line_MHz": 168}, "Ru1": {"Vzz_1e21_V_per_m2": 7.82, "asymmetry": 0.21, "isotope": "101Ru", "quadrupole_coupling_size_MHz": 87.0, "highest_NQR_line_MHz": 25.9}, "Ru2": {"Vzz_1e21_V_per_m2": 5.19, "asymmetry": 0.51, "isotope": "101Ru", "quadrupole_coupling_size_MHz": 57.7, "highest_NQR_line_MHz": 16.6}, "B": {"Vzz_1e21_V_per_m2": 0.15, "asymmetry": 0.94, "isotope": "11B", "quadrupole_coupling_size_MHz": 0.151, "highest_NQR_line_MHz": 0.086}, "Sb": {"Vzz_1e21_V_per_m2": 14.8, "asymmetry": 0.0, "Vzz_axis": "along c", "isotope": "121Sb", "quadrupole_coupling_size_MHz": 194, "highest_NQR_line_MHz": 58.2}}}, "ground_state": {"method": "r²SCAN", "program": "dft", "energy_above_hull_meV_per_atom": 0, "magnetic_order": "none"}, "notes_on_the_results": {"notes": ["By Löwdin's projections, Sb's p orbital along the axis of Vzz holds 0.97 electrons, and the two across it 1.15 each on average. These counts move charge from anions to cations, so they compare only between sites with like neighbours, and to about 0.03 electron. In our tests an imbalance of under 0.2 electron followed the gradient poorly.", "At Hf, Ru1, Ru2 and B, a coarser mesh of k-points may change the gradient by up to a quarter, or by 0.04 × 10²¹ V/m² where it is small.", "Where the asymmetry is near 1, Vzz's sign and axis say little."]}, "run_times": {"this_property": ["r²SCAN single point with electric field gradients, 2 runs (20 atoms): 14 s (700 k-points) and 26 s (324 k-points) on 16 vCPUs.", "r²SCAN single point (20 atoms, 324 k-points): 34 s on 16 vCPUs (Intel Xeon).", "Together these used 20 vCPU-minutes."]}}